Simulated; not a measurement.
{"formula": "AgPS4", "space_group": "P-1", "property": "effective masses", "method": {"name": "r²SCAN+rVV10 without spin–orbit coupling or phonons, as the bare bands' conductivity masses, averaged over each edge's carriers at 300 K", "program": "The DFT code and BoltzTraP2 26.3.1"}, "notes": ["A carrier's mass is the harmonic mean over directions.", "The distance to the next band is the least at one k-point, among the states within 0.1 eV of the edge.", "Coordinates of k are in the reciprocal axes of the conventional cell.", "The remaining notes are on the crystal's structure and ground state.", "r²SCAN+rVV10 puts Cu's and Ag's filled d levels too high, so such a compound's gap is typically 0.6 to 1.1 eV too narrow, and can close."], "caution": "Some of these results are doubtful; see the notes after them.", "structure": {"cell": {"a": 5.799, "b": 6.93, "c": 7.832, "alpha": 80.51, "beta": 91.74, "gamma": 81.06}, "sites": [["Ag", "1a", 0, 0, 0], ["Ag", "1h", 0.5, 0.5, 0.5], ["P", "2i", 0.212, 0.7378, 0.7413], ["S", "2i", 0.098, 0.257, 0.1438], ["S", "2i", 0.1843, 0.768, 0.4775], ["S", "2i", 0.332, 0.9678, 0.8293], ["S", "2i", 0.4333, 0.472, 0.8]], "relaxed_in": "r²SCAN+rVV10", "starting_structure": "a calculated one from the Alexandria database"}, "values": {"electron_mass_mₑ": 0.77, "electron_masses_by_direction_mₑ": {"at 18° from [1−1−1]": 0.37, "at 12° from [1−11]": 1.0, "along [110]": 6.7}, "electron_density_of_states_mass_mₑ": 1.3, "effective_density_of_conduction_states_at_300_K_per_cm3": 3.6e+19, "conduction_bottom_at": "zone-boundary point k = (0.5, 0.5, 0)", "distance_to_the_next_conduction_band_eV": 0.31, "hole_mass_mₑ": 1.7, "hole_masses_by_direction_mₑ": {"at 6° from [1−11]": 1.3, "at 3° from [011]": 1.7, "at 25° from a": 2.4}, "hole_density_of_states_mass_mₑ": 1.7, "effective_density_of_valence_states_at_300_K_per_cm3": 5.5e+19, "valence_top_at": "zone-boundary point k = (0.5, 0, −0.5)", "distance_to_the_next_valence_band_eV": 0.39}, "ground_state": {"method": "r²SCAN+rVV10", "program": "dft", "energy_above_hull_meV_per_atom": 89, "magnetic_order": "none"}, "notes_on_the_results": {"notes": ["The gap of these bands, 0.55 eV, is well under HSE06's with spin–orbit coupling, 1.16, so their edges may be other states than the real ones, or have other shapes.", "The remaining notes are on the crystal's structure and ground state.", "The crystal's relaxation moved far from the starting structure."], "on_the_method": {"known_error": "These bands' gap is far from HSE06's, which our tests don't cover, and a light band's mass can then be off by a factor of two or more."}}, "run_times": {"this_property": ["r²SCAN+rVV10 single point with band energies, 5 runs (12 atoms, 80 k-points): from 11 s (bands at 289 k-points) to 16 s (bands at 320 k-points) on 16 vCPUs (AMD EPYC), summing to 67 s.", "BoltzTraP2, band interpolation and Boltzmann transport (12 atoms, 4 bands, 617 irreducible k-points): 9 s on 4 vCPUs (AMD EPYC).", "Together these used 18 vCPU-minutes."]}}